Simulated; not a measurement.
{"formula": "Cs2K3AuP2", "space_group": "P6_3/mmc", "property": "electric field gradients and quadrupole couplings", "method": {"name": "r²SCAN+rVV10", "program": "dft", "known_error": "These runs use's own PAW data, which differ from the ground state's."}, "notes": ["The gradients are for atoms at rest. Vzz is the tensor's principal value of largest size. A coupling is the size of eQVzz/h, for the isotope's tabulated quadrupole moment Q (Stone, IAEA, INDC(NDS)-0833, 2021). A site's number counts its element's sites in the structure's order.", "Spin–orbit coupling is left out, which can move the gradients at and beside Au. In our tests it moved some heavy elements' by next to nothing, and Bi's in Bi₂Se₃ by over half."], "caution": "The crystal's structure or ground state is in some doubt; see the notes after the results.", "values": {"sites": {"Cs": {"Vzz_1e21_V_per_m2": -2.65, "asymmetry": 0.0, "isotope": "133Cs", "quadrupole_coupling_size_MHz": 0.22, "highest_NQR_line_MHz": 0.047}, "K1": {"Vzz_1e21_V_per_m2": 2.06, "asymmetry": 0.0, "isotope": "39K", "quadrupole_coupling_size_MHz": 3.01, "highest_NQR_line_MHz": 1.5}, "K2": {"Vzz_1e21_V_per_m2": 4.29, "asymmetry": 0.0, "isotope": "39K", "quadrupole_coupling_size_MHz": 6.25, "highest_NQR_line_MHz": 3.13}, "Au": {"Vzz_1e21_V_per_m2": -62.1, "asymmetry": 0.0, "Vzz_axis": "along c (towards a neighbouring P)", "isotope": "197Au", "quadrupole_coupling_size_MHz": 822, "highest_NQR_line_MHz": 411}, "P": {"Vzz_1e21_V_per_m2": 2.22, "asymmetry": 0.0}}}, "structure": {"cell": {"a": 5.679, "c": 20.013}, "sites": [["Cs", "4f", "1/3", "2/3", 0.0496], ["K", "2c", "1/3", "2/3", 0.25], ["K", "4e", 0, 0, 0.1554], ["Au", "2d", "1/3", "2/3", 0.75], ["P", "4f", "1/3", "2/3", 0.6311]], "relaxed_in": "r²SCAN+rVV10", "starting_structure": "a calculated one, made by putting other elements into a structure from the Materials Project or the Crystallography Open Database and relaxing it with the learned potential PET-OMat"}, "ground_state": {"method": "r²SCAN+rVV10", "program": "dft", "energy_above_hull_meV_per_atom": 0, "magnetic_order": "none"}, "notes_on_the_results": {"notes": ["By Löwdin's projections in the DFT code, Au's d orbitals hold 9.70 electrons, and dxy + dx²−y² − (dxz + dyz)/2 − dz² is +0.22, with z along the axis of Vzz. These counts move charge from anions to cations, so they compare only between sites with like neighbours, and to about 0.03 electron. A positive imbalance makes Vzz more positive, but uneven p orbitals, which aren't counted, often outweigh it.", "The gradient at Au is less sure than the known error says. Those of linear gold(I) were 11 to 38% too small, and those of square-planar gold(III) up to 1.9 mm/s off, most of all where the measured one is near zero.", "The remaining notes are on the crystal's structure and ground state.", "At its size, the gap in r²SCAN+rVV10 is typically 20 to 40% too narrow, by our tests, and can be under half the real one."]}, "run_times": {"this_property": ["r²SCAN+rVV10 single point with electric field gradients (16 atoms, 98 k-points): 16 s on 4 vCPUs (Intel Xeon).", "r²SCAN+rVV10 single point (16 atoms, 98 k-points): 55 s on 4 vCPUs (Intel Xeon).", "Together these used 4.7 vCPU-minutes."]}}